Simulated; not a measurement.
{"formula": "Ag2SiF6", "space_group": "C2/m", "property": "Seebeck coefficient against doping and temperature", "of": {"carriers": "electrons"}, "method": {"name": "Boltzmann equation at a constant relaxation time, on HSE06's bands with spin–orbit coupling, as our own script fitted them to its levels and r²SCAN's", "program": "The DFT code and BoltzTraP2 26.3.1", "known_error": "In our only tests with gaps over 1 eV in r²SCAN, on three oxides and TiCoSb, whose gaps reach 2.2 eV, it fell short of all 14 measured coefficients, typically by a third."}, "notes": ["BoltzTraP2 interpolated the bands from 179 k-points that symmetry leaves distinct, and misses further points near the edges by about 1 meV.", "Each mass is that of one parabolic band with as many electrons and the same conductivity or Seebeck coefficient.", "The values without an axis are for grains of all orientations side by side. In so low a symmetry the axes are the conductivity's principal ones, which are found anew at each doping and temperature.", "While one sign of carrier conducts, the coefficient depends on how the relaxation time changes with energy, and not on its length. The second set of values has scattering in proportion to the density of states, which in doped crystals missed measurements by more, nearly always falling short, and sometimes had the wrong sign.", "The highest power factor is sought among the dopings of 10¹⁷ to 10²¹ per cm³ that give the coefficient the carriers' own sign, and leave the Fermi level within 0.5 eV of the gap.", "Doping only moves the Fermi level in the static crystal's bands, which is crude at 10²¹ per cm³. Phonon drag and polarons are left out, and whether the crystal can be so doped or so heated isn't calculated.", "The remaining notes are on the crystal's structure and ground state.", "r²SCAN puts Cu's and Ag's filled d levels too high, so such a compound's gap is typically 1 to 2 eV too narrow, and can close."], "caution": "Some of these results are doubtful; see the notes after them.", "structure": {"cell": {"a": 9.437, "b": 5.348, "c": 5.894, "beta": 128.36}, "sites": [["Ag", "4i", 0.222, 0, 0.7162], ["Si", "2a", 0, 0, 0], ["F", "4i", 0.219, 0, 0.3042], ["F", "8j", 0.048, 0.2238, 0.8531]], "relaxed_in": "r²SCAN", "starting_structure": "a calculated one from the Alexandria database"}, "values": {"net_doping_per_cm3": [1e+18, 1e+19, 1e+20, 1e+21], "seebeck_coefficient_microvolt_per_K": {"300 K": [-420, -228, -76, null], "600 K": [-509, -313, -135, null], "900 K": [-562, -365, -179, null]}, "seebeck_coefficient_with_scattering_by_density_of_states_microvolt_per_K": {"300 K": [-371, -185, -51, null], "600 K": [-462, -268, -99, null], "900 K": [-514, -318, -137, null]}, "seebeck_coefficient_by_axis_microvolt_per_K": {"best conducting": {"300 K": [-419, -227, -76, null], "600 K": [-509, -313, -135, null], "900 K": [-562, -365, -179, null]}, "second": {"300 K": [-420, -227, -76, null], "600 K": [-509, -313, -135, null], "900 K": [-562, -365, -178, null]}, "third": {"300 K": [-420, -228, -76, null], "600 K": [-509, -313, -135, null], "900 K": [-562, -365, -179, null]}}, "conductivity_over_relaxation_time_1e18_per_ohm_m_s": {"300 K": [0.05, 0.5, 4.9, null], "600 K": [0.049, 0.49, 4.8, null], "900 K": [0.048, 0.48, 4.7, null]}, "conductivity_over_relaxation_time_by_axis_1e18_per_ohm_m_s": {"best conducting": {"300 K": [0.055, 0.55, 5.4, null], "600 K": [0.054, 0.54, 5.3, null], "900 K": [0.053, 0.53, 5.2, null]}, "second": {"300 K": [0.048, 0.48, 4.7, null], "600 K": [0.047, 0.47, 4.6, null], "900 K": [0.046, 0.46, 4.6, null]}, "third": {"300 K": [0.046, 0.46, 4.5, null], "600 K": [0.045, 0.45, 4.5, null], "900 K": [0.045, 0.45, 4.4, null]}}, "fermi_level_above_the_conduction_band_bottom_eV": {"300 K": [-0.06, 0.01, 0.13, null], "600 K": [-0.18, -0.05, 0.12, null], "900 K": [-0.31, -0.13, 0.09, null]}, "conductivity_mass_in_electron_masses": {"300 K": [0.57, 0.57, 0.58, null], "600 K": [0.58, 0.58, 0.59, null], "900 K": [0.59, 0.59, 0.6, null]}, "seebeck_mass_in_electron_masses": {"300 K": [0.56, 0.56, 0.57, null], "600 K": [0.57, 0.57, 0.57, null], "900 K": [0.57, 0.57, 0.57, null]}, "highest_power_factor_over_relaxation_time_1e10_W_per_m_K2_s": {"300 K": 3.1, "600 K": 8.8, "900 K": 16}, "doping_at_that_power_factor_per_cm3": {"300 K": 4e+19, "600 K": 1e+20, "900 K": 2e+20}, "seebeck_coefficient_at_that_power_factor_microvolt_per_K": {"300 K": -129, "600 K": -130, "900 K": -133}, "gap_of_these_bands_eV": 4.44}, "ground_state": {"method": "r²SCAN", "program": "dft", "energy_above_hull_meV_per_atom": 0, "magnetic_order": "none"}, "notes_on_the_results": {"notes": ["The bands are r²SCAN's, corrected by a fit to HSE06's own levels at 58 k-points. Near the edges the fit misses a point that is left out of it by about 2 meV, on average.", "The bands have a gap of 4.44 eV, against a gap of 2.87 eV in r²SCAN with spin–orbit coupling.", "Within 0.3 eV of their bottom, the conduction bands have minima at Γ (one valley).", "A null Seebeck coefficient at one doping is where the Fermi level would lie over 0.5 eV beyond the gap, which wasn't calculated.", "The remaining notes are on the crystal's structure and ground state.", "The crystal's relaxation began in space group P2_1/c with 18 atoms in the primitive cell, and ended within 0.03 Å of the higher symmetry of space group C2/m."]}, "run_times": {"this_property": ["r²SCAN+SOC single point with band energies, 4 runs (9 atoms, 75 k-points): from 7 s (bands at 10 k-points) to 20 s (bands at 82 k-points) on 16 vCPUs (Intel Xeon), summing to 53 s.", "Gaussian-process model of a hybrid's correction to the bands, 3 runs: 2 s each on 4 vCPUs (AMD EPYC), summing to 6 s.", "HSE06+SOC single point with band energies, 2 runs (9 atoms, 3×3×3 k-mesh, light settings): 22 s (bands at 20 k-points) and 66 s (bands at 28 k-points) on 16 vCPUs.", "BoltzTraP2, band interpolation and Boltzmann transport (9 atoms, 11 bands, 179 irreducible k-points): 9 s on 4 vCPUs (AMD EPYC).", "BoltzTraP2, band interpolation and search for valleys (9 atoms, 11 bands, 179 irreducible k-points): 4 s on 4 vCPUs (AMD EPYC).", "Together these used 39 vCPU-minutes."]}}